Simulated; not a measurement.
{"formula": "Ca2PdSb2", "space_group": "C2/m", "property": "band gap", "method": {"name": "HSE06, without phonons or spin–orbit coupling, but for the values that name the coupling", "program": "dft", "known_error": "In our tests HSE06 closed several narrow gaps, of up to 0.3 eV, and an optical one of 0.75 eV. A zero can also be false where the real crystal has a lower symmetry."}, "values": {"band_gap_eV": 0.0, "band_gap_with_spin_orbit_eV": 0.0}, "structure": {"cell": {"a": 11.148, "b": 4.583, "c": 11.316, "beta": 118.38}, "sites": [["Ca", "4i", 0.0056, 0, 0.3366], ["Ca", "4i", 0.1756, 0, 0.1125], ["Pd", "4i", 0.2849, 0, 0.6483], ["Sb", "4i", 0.3489, 0, 0.4342], ["Sb", "4i", 0.4695, 0, 0.1287]], "relaxed_in": "r²SCAN+rVV10", "starting_structure": "a calculated one from the Alexandria database"}, "ground_state": {"method": "r²SCAN+rVV10", "program": "dft", "energy_above_hull_meV_per_atom": 54, "band_gap_eV": 0.0, "band_gap_with_spin_orbit_eV": 0.0, "magnetic_order": "none"}, "notes_on_the_results": {"notes": ["When HSE06 is made self-consistent with spin–orbit coupling, there is still no gap."]}, "run_times": {"this_property": ["HSE06 single point with band energies (10 atoms, 64 k-points, bands at 11 k-points): 28 s on 16 vCPUs (AMD EPYC).", "r²SCAN+SOC single point with band energies (10 atoms, 120 k-points, with a search for the band edges over many further k-points): 55 s on 16 vCPUs (Intel Xeon).", "HSE06+SOC single point with band energies (10 atoms, 64 k-points, bands at 4 k-points): 2.6 min on 32 vCPUs (AMD EPYC).", "r²SCAN single point (10 atoms, 40 k-points): 10 s on 4 vCPUs (AMD EPYC).", "r²SCAN single point (10 atoms, 450 k-points): 17 s on 16 vCPUs (AMD EPYC).", "r²SCAN single point with band energies (10 atoms, 200 k-points, bands at 278 k-points): 30 s on 16 vCPUs (AMD EPYC).", "Together these used 2.0 vCPU-hours."]}}